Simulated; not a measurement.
{"formula": "LiMnHP2O7", "space_group": "P-1", "property": "band gap", "method": {"name": "HSE06, without phonons or spin–orbit coupling", "program": "dft"}, "notes": ["Whether the gap is direct is judged in the zone of the magnetic cell, which is twice as large as the crystal's primitive cell and folds its bands.", "Excitations within a partly filled d shell can absorb light far below this gap.", "The remaining notes are on the crystal's structure and ground state.", "r²SCAN+U can choose the wrong magnetic order, or give one to a crystal that really has none."], "structure": {"cell": {"a": 6.496, "b": 6.462, "c": 6.577, "alpha": 88.19, "beta": 69.4, "gamma": 82.95}, "sites": [["Li", "2i", 0.2266, 0.3938, 0.343], ["Mn", "2i", 0.1046, 0.1526, 0.7757], ["H", "2i", 0.347, 0.6599, 0.9957], ["P", "2i", 0.227, 0.6577, 0.7296], ["P", "2i", 0.36, 0.892, 0.3157], ["O", "2i", 0.0537, 0.8251, 0.8629], ["O", "2i", 0.1283, 0.481, 0.6649], ["O", "2i", 0.2284, 0.0953, 0.4219], ["O", "2i", 0.2314, 0.7639, 0.2199], ["O", "2i", 0.3889, 0.7477, 0.5163], ["O", "2i", 0.3915, 0.5809, 0.8508], ["O", "2i", 0.4054, 0.0957, 0.8287]], "relaxed_in": "r²SCAN+U (U = 1.7 eV on Mn)", "starting_structure": "a calculated one from the Materials Project"}, "values": {"band_gap_eV": 5.45, "gap_type": "direct", "least_direct_gap_eV": 5.45, "sizes_of_the_largest_moments_within_atomic_spheres_μB": {"Mn": 4.22}}, "ground_state": {"method": "r²SCAN+U", "program": "dft", "energy_above_hull_meV_per_atom": 26, "band_gap_eV": 4.4, "magnetic_order": "antiferromagnetic"}, "notes_on_the_results": {"on_the_method": {"known_error": "We have no test on such salts of divalent manganese, and in our tests on ten ionic halides without moments, to which it gave 4 to 6 eV, HSE06 was 1.1 to 2.6 eV narrower than the measured band gap."}}, "run_times": {"this_property": ["HSE06 single point with band energies (48 atoms, 12 k-points, bands at 6 k-points, spin-polarised): 1.8 min on 16 vCPUs (Intel Xeon)."]}}